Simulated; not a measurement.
{"material": "amorphous Si₈₅Al₁₅ oxynitride with 62% N", "family": "silicate glasses and oxynitrides", "design": {"base": "Si", "second": "Al", "second_percent": 15, "third": null, "third_percent": 0, "fourth": null, "fourth_percent": 0, "nitrogen": 62}, "nominal_atomic_percent": {"Al": 6.07, "N": 36.89, "O": 22.61, "Si": 34.42}, "method": "One cell of this glass, which learned potentials quenched from the melt and DFT then relaxed. One cell's values scatter about the glass's. Springs kept the hot anions from pairing. So fast a quench leaves more disorder than a real glass has, and the composition may really crystallise or unmix. VASP then calculated the cells in r²SCAN+rVV10 at one k-point, without spin. A cell counts as relaxed if no force is over 0.15 eV/Å. A learned potential proposes how the ions follow a strain or a field, and directions in which it slides are pinned. That can leave one cell's modulus a fifth too high. The moduli are Voigt's averages, an upper bound. Neighbours are counted within 1.32 times the cation's usual distance to its three nearest anions, and their means are over the cations. The mean bond length averages each kind of bond's median. The formation energy is from the elements' crystals and molecules, whose runs had their own cutoff and k-meshes, with no correction. The electrons' responses are plain r²SCAN's. The spectrum is of independent electrons on a finer mesh, with the empty bands raised by HSE06's shift. Tauc's line is fitted where α is 30,000 to 200,000 per cm, and no gap is given where it ends well below the cells' lowest transitions. The index is at 633 nm, from ε∞ in a finite field, with that spectrum's dispersion.", "check_against_measurements": {"summary": "Against measurements on dense films and bulk glasses of oxides and oxynitrides, this method's mean error, and its root-mean-square error in a change, were: density 1% low and 5% (45 cases); Young's modulus 18% low and 21% (29 cases); index 1% high and 3% (34 cases); dielectric constant κ 3% low and 37% (76 cases); Tauc gap 13% low and 23% (31 cases, and 1 with no value). Over amorphous materials of all sorts, they were 1% high and 2% for 50 bond lengths, and 1% high and 13% for 53 coordination numbers. No formation energy or thermal conductivity was compared.", "properties": {"density": {"bar": "met", "least_change_taken_as_resolved": "12%"}, "Young's modulus": {"bar": "missed, with an error in a change of 21% (23% among films), against a bar of 11% and 64% for predicting no change", "least_change_taken_as_resolved": "26%"}, "refractive index": {"bar": "missed, with an error in a change of 4.1% among films, against a bar of 3.5% and 19% for predicting no change", "least_change_taken_as_resolved": "7%"}, "dielectric constant κ": {"bar": "missed, with an error in a change of 37% (45% among films), against a bar of 15% and 90% for predicting no change", "least_change_taken_as_resolved": "45%"}, "Tauc gap": {"bar": "missed, with an error in a change of 23%, against a bar of 9% and 39% for predicting no change", "least_change_taken_as_resolved": "26%"}, "mean bond length": {"bar": "missed, with an error in a change of 2.7% among films, against a bar of 2% and 22% for predicting no change", "least_change_taken_as_resolved": "4%"}, "mean coordination number": {"bar": "missed, with an error in a change of 13% (15% among films), against a bar of 10% and 69% for predicting no change", "least_change_taken_as_resolved": "17%"}}}, "atoms_in_the_cell": {"Al": 6, "N": 36, "O": 23, "Si": 34}, "density_g_per_cm3": 2.811, "youngs_modulus_gpa": 171.484, "mean_coordination": 4.0, "mean_bond_length_angstrom": 1.727, "formation_energy_ev_per_atom": -1.749, "static_dielectric_constant": 6.8, "refractive_index": 1.83, "tauc_gap_ev": 5.339, "bulk_modulus_gpa": 115.512, "shear_modulus_gpa": 68.453, "electronic_dielectric_constant": 3.274, "hse06_gap_between_levels_at_gamma_ev": 4.736, "failures": [], "structure_from_the_learned_potential": {"cubic_cell_side_angstrom": 10.562, "positions_angstrom": {"Al": [[8.198, 8.094, 1.393], [8.98, 7.921, 4.624], [3.102, 9.408, 2.9], [1.214, 4.803, 5.829], [0.377, 0.37, 7.991], [8.281, 1.321, 7.641]], "N": [[7.041, 0.987, 6.334], [2.61, 7.689, 0.039], [8.158, 9.971, 0.596], [9.281, 8.274, 2.858], [7.839, 6.583, 4.723], [2.025, 1.692, 4.385], [3.222, 4.906, 10.229], [4.911, 7.105, 9.238], [5.897, 4.35, 9.41], [4.608, 9.88, 10.295], [10.423, 8.69, 10.451], [1.111, 9.025, 7.706], [0.742, 6.399, 9.153], [2.56, 3.528, 6.229], [5.988, 5.153, 3.978], [3.465, 0.462, 2.217], [8.891, 6.555, 0.286], [1.003, 6.119, 1.343], [9.907, 2.647, 3.734], [9.336, 7.538, 8.027], [8.928, 10.236, 8.393], [1.272, 6.622, 6.338], [1.172, 4.619, 3.98], [4.436, 2.269, 0.322], [5.455, 3.296, 6.87], [10.412, 1.003, 9.901], [6.541, 8.893, 8.072], [8.653, 4.966, 2.504], [8.088, 3.156, 7.928], [2.956, 8.94, 5.429], [1.481, 8.948, 2.259], [8.282, 1.824, 2.153], [5.238, 7.248, 5.983], [3.996, 9.056, 7.983], [10.004, 3.669, 0.88], [2.036, 0.712, 7.125]], "O": [[8.148, 0.109, 4.117], [0.071, 3.536, 8.89], [1.917, 2.813, 2.285], [5.433, 0.998, 8.284], [7.069, 2.095, 10.506], [3.464, 2.888, 8.538], [4.213, 1.239, 5.869], [0.279, 8.584, 4.757], [4.38, 2.86, 3.345], [5.992, 0.504, 1.688], [1.776, 2.543, 10.481], [10.219, 4.343, 6.436], [9.974, 1.709, 7.114], [6.941, 7.101, 2.119], [6.802, 5.491, 7.006], [3.997, 5.343, 7.717], [8.236, 9.033, 5.989], [5.852, 4.129, 1.554], [2.161, 6.975, 3.81], [5.768, 9.64, 5.0], [10.463, 0.205, 3.116], [4.381, 8.328, 3.327], [3.547, 5.218, 2.54]], "Si": [[4.621, 8.48, 4.905], [9.186, 1.132, 3.405], [9.497, 10.176, 10.114], [1.951, 6.045, 10.343], [6.427, 6.018, 5.477], [1.697, 7.729, 5.149], [3.836, 3.801, 7.252], [5.263, 7.77, 7.635], [7.377, 5.947, 3.166], [5.893, 3.221, 0.178], [0.587, 7.4, 7.69], [0.071, 9.179, 3.134], [3.872, 8.392, 9.772], [1.014, 2.951, 3.671], [4.569, 5.448, 9.268], [0.188, 2.632, 10.246], [4.563, 0.639, 0.942], [2.623, 1.813, 5.962], [8.256, 8.837, 7.703], [5.344, 10.042, 8.711], [2.545, 9.655, 7.039], [1.161, 8.136, 0.864], [5.527, 1.628, 6.728], [7.203, 10.258, 5.333], [6.68, 4.061, 7.829], [9.748, 3.344, 7.551], [7.419, 0.891, 1.051], [9.719, 5.379, 1.18], [4.901, 4.343, 2.902], [9.097, 3.316, 2.323], [3.077, 1.906, 3.02], [3.173, 3.119, 10.088], [9.831, 7.203, 9.651], [2.01, 5.615, 2.924]]}}, "structure_relaxed_by_dft": {"cubic_cell_side_angstrom": 10.552, "positions_angstrom": {"Al": [[8.18, 8.084, 1.398], [8.977, 7.911, 4.626], [3.113, 9.387, 2.861], [1.217, 4.803, 5.821], [0.38, 0.36, 7.988], [8.281, 1.322, 7.636]], "N": [[7.045, 0.993, 6.327], [2.603, 7.687, 0.035], [8.13, 9.944, 0.584], [9.278, 8.246, 2.853], [7.825, 6.58, 4.726], [2.017, 1.694, 4.383], [3.222, 4.901, 10.227], [4.903, 7.101, 9.228], [5.906, 4.349, 9.409], [4.599, 9.881, 10.285], [10.414, 8.679, 10.432], [1.113, 9.009, 7.696], [0.74, 6.388, 9.141], [2.556, 3.529, 6.226], [5.974, 5.142, 3.983], [3.453, 0.462, 2.204], [8.874, 6.548, 0.282], [0.999, 6.123, 1.34], [9.891, 2.64, 3.743], [9.327, 7.524, 8.013], [8.93, 10.221, 8.379], [1.28, 6.613, 6.329], [1.168, 4.614, 3.971], [4.438, 2.276, 0.324], [5.456, 3.302, 6.858], [10.39, 1.004, 9.905], [6.537, 8.883, 8.052], [8.633, 4.955, 2.5], [8.083, 3.158, 7.915], [2.954, 8.934, 5.428], [1.48, 8.94, 2.258], [8.288, 1.809, 2.137], [5.217, 7.236, 5.973], [3.995, 9.054, 7.977], [10.003, 3.671, 0.889], [2.031, 0.714, 7.125]], "O": [[8.127, 0.107, 4.099], [0.072, 3.538, 8.889], [1.896, 2.799, 2.272], [5.436, 1.003, 8.271], [7.065, 2.086, 10.489], [3.469, 2.886, 8.527], [4.209, 1.235, 5.867], [0.273, 8.574, 4.759], [4.361, 2.857, 3.342], [5.984, 0.514, 1.701], [1.781, 2.526, 10.452], [10.215, 4.337, 6.427], [9.974, 1.707, 7.115], [6.92, 7.089, 2.118], [6.786, 5.507, 7.017], [3.998, 5.338, 7.721], [8.234, 9.03, 5.976], [5.855, 4.123, 1.562], [2.16, 6.97, 3.808], [5.762, 9.63, 4.998], [10.454, 0.197, 3.127], [4.385, 8.317, 3.318], [3.539, 5.215, 2.53]], "Si": [[4.612, 8.472, 4.9], [9.177, 1.127, 3.402], [9.481, 10.158, 10.104], [1.949, 6.039, 10.33], [6.412, 6.014, 5.475], [1.702, 7.728, 5.148], [3.835, 3.8, 7.24], [5.255, 7.756, 7.623], [7.362, 5.939, 3.171], [5.897, 3.222, 0.181], [0.592, 7.383, 7.677], [0.07, 9.161, 3.129], [3.872, 8.387, 9.766], [1.007, 2.947, 3.669], [4.574, 5.445, 9.273], [0.19, 2.629, 10.245], [4.56, 0.647, 0.941], [2.616, 1.811, 5.96], [8.248, 8.825, 7.691], [5.341, 10.038, 8.702], [2.542, 9.65, 7.033], [1.156, 8.137, 0.863], [5.53, 1.634, 6.713], [7.195, 10.253, 5.326], [6.677, 4.065, 7.826], [9.742, 3.344, 7.549], [7.408, 0.88, 1.048], [9.701, 5.378, 1.18], [4.892, 4.339, 2.903], [9.086, 3.31, 2.328], [3.064, 1.897, 3.013], [3.175, 3.118, 10.078], [9.815, 7.192, 9.636], [2.001, 5.613, 2.916]]}}, "run_times": ["melt and quench on the learned potential PET-MAD-S 1.6 (with VASP's single points, to correct its pressure), 6 runs (99 to 101 atoms): 5,677 to 8,436 s each on 4 vCPUs (AMD EPYC).", "r²SCAN+rVV10 relaxation in VASP, 6 runs (99 to 101 atoms): 157 to 412 s each on 16 vCPUs (AMD EPYC, Intel Xeon).", "r²SCAN response to a field in VASP, 4 runs (99 to 101 atoms): 530 to 1,047 s each on 16 vCPUs (AMD EPYC, Intel Xeon).", "r²SCAN+rVV10 force constants in VASP, 4 runs (99 to 101 atoms): 413 to 717 s each on 16 vCPUs (AMD EPYC, Intel Xeon).", "r²SCAN+rVV10 elastic constants in VASP, 6 runs (99 to 101 atoms): 485 to 1,148 s each on 16 vCPUs (AMD EPYC, Intel Xeon).", "HSE06 levels in VASP, 4 runs (99 to 101 atoms): 94 to 132 s each on 16 vCPUs (AMD EPYC).", "r²SCAN optical spectrum in VASP, 4 runs (99 to 101 atoms): 345 to 1,259 s each on 16 vCPUs (AMD EPYC, Intel Xeon)."]}